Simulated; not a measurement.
{"material": "amorphous SiO₂/largely crystalline HfO₂ with an oxide layer of 75% Yb and 25% Ba", "family": "dipole layers between amorphous silica and largely crystalline hafnia", "design": {"dopant": "Ba", "codopant": "Yb", "share": 75}, "added_cations_1e14_per_cm2": {"Ba": 1.81, "Yb": 5.44}, "method": "Learned potentials made this structure. NEP89 quenched the two films, and PET-MAD relaxed them, and then, with every mass set to 25 u, melted the middle of the stack at 5000 K, held it at 3200 K for 4.5 ps, cooled it to 1400 K in 9 ps and then to 100 K, and relaxed it. r²SCAN in VASP at 420 eV (PAW, Γ point, dipole correction) then relaxed it for up to 12 steps, towards 0.12 eV/Å. Atoms tagged 0 stayed where the potentials put them, and those tagged 2 moved as one body. A threshold shift is the vacuum step of a blank, which is the same stack with a layer of HfO₂, less this stack's. The learned potential is poor for open 4f shells, so it melted Lu in place of Yb, and only the DFT relaxation tells the two apart. There Yb is trivalent, with its 4f electrons held in the core, so their levels are left out of the gap. Our DFT code has no PAW file of Eu, Gd or Yb with 4f in the core, so VASP calculated these cells. The undoped ones are our DFT code's.", "check_against_measurements": "This method missed its check: for six elements, differences between mean shifts were 0.32 V off, where 0.25 was allowed and predicting no change gives 0.44. That supports a large change's direction, and not its size. The other quantities are unchecked. No measured shift was compared for Ba. No measured shift was compared for Yb.", "limits": "There is no silicon channel, gate metal or fixed charge, and the layer was put at the interface by hand. The potentials have no explicit long-range electrostatics. PET-MAD's energies favour large dipoles more than r²SCAN's do, so it probably exaggerates differences between layers. The slab's free faces can set its gap. The melt's height is fixed by an assumed volume for each oxide, which the added thickness mostly repeats.", "note": "This is one small glass. Its step scatters from glass to glass by 0.6 to 1.2 V, depending on the layer, so only the mean of many is a prediction. A state's shares are of its weight inside VASP's PAW spheres, and another division would give other shares.", "zero_of_the_shifts": "The blank only adds HfO₂ to HfO₂, which should shift nothing, yet its vacuum step lies 0.26 ± 0.05 V from that of the stack with no layer, for an unknown cause. So the zero of these shifts is unsure by about that much, and those from the blank were mostly more negative than the measured ones.", "threshold_shift_of_all_cells_V": {"mean": -0.688, "standard_error": 0.084, "cells": 128, "mean_from_the_stack_with_no_layer": -0.423}, "r2SCAN": {"vacuum_step_hafnia_less_silica_eV": -0.434, "slab_gap_eV": 4.108, "highest_filled_state_shares": {"O": 0.93, "Si": 0.0, "Hf": 0.03, "Yb": 0.03, "Ba": 0.0}, "lowest_empty_state_shares": {"O": 0.34, "Si": 0.15, "Hf": 0.2, "Yb": 0.29, "Ba": 0.01}, "threshold_shift_V": -0.98, "largest_force_left_eV_per_angstrom": 0.679, "dopants": {"Ba": {"effective_coordination_number": 5.59, "oxygen_bond_angstrom": 2.695, "share_of_its_oxygens_on_Si": 0.4, "share_of_its_oxygens_on_Hf": 0.6}, "Yb": {"effective_coordination_number": 5.12, "oxygen_bond_angstrom": 2.172, "share_of_its_oxygens_on_Si": 0.38, "share_of_its_oxygens_on_Hf": 0.66}}, "Si_O_Si_bridges": 42, "oxygens_on_one_Si": 12, "O_O_bonds": 0}, "structure_from_the_learned_potentials": {"cell_angstrom": [10.5, 10.5, 29.0], "elements": "O O O O O Si Si O Si Si Si O Si Si O O O Si O Si Si O O Si Si Si O O O O O Si O O O O O O O O Si O O O Si O O O O O O O O Si O O O Si Si O Si Si Si O Si O Si O O O O O Hf O O O Hf O Hf O O O O O O O Hf O O O Hf Hf O O O O Hf O O O O O O Hf Hf O Hf O Hf O O Hf O O Hf Hf O O Hf O Hf O Hf O Hf O Hf O O Hf O Hf O O Hf O O O O O O O Hf Hf Yb O Ba Yb Yb O O Ba Yb O O Yb O O Yb O O O O", "tags": "1010110000001111001011010011000100110011101000010101110010110100101101102112222212121122122122212121111111122221112221122112111222121212212112111111111111111111111", "positions_angstrom": [[9.678, 7.255, 10.397], [6.463, 9.793, 5.117], [8.66, 5.617, 12.493], [7.145, 3.904, 5.498], [4.971, 2.566, 10.936], [9.21, 0.806, 8.782], [5.062, 9.721, 5.955], [4.737, 3.018, 6.041], [2.286, 0.317, 6.034], [1.471, 7.931, 7.303], [6.609, 5.971, 8.39], [3.157, 4.156, 7.771], [2.186, 6.025, 11.452], [9.642, 5.836, 11.242], [1.134, 8.223, 8.9], [4.432, 1.534, 13.247], [5.326, 6.929, 8.015], [5.747, 4.28, 6.232], [2.635, 7.636, 11.697], [3.699, 2.698, 7.23], [0.006, 8.605, 9.997], [3.363, 0.473, 10.456], [3.79, 0.089, 5.398], [3.14, 1.502, 14.213], [8.681, 3.822, 6.066], [6.807, 9.943, 8.384], [9.464, 9.859, 9.541], [0.502, 9.356, 11.314], [4.597, 8.189, 5.845], [6.177, 4.528, 7.783], [0.676, 4.201, 8.409], [3.856, 1.913, 9.959], [8.748, 3.639, 7.685], [8.982, 10.395, 5.178], [0.676, 5.682, 11.842], [6.84, 6.351, 9.969], [1.889, 9.407, 6.746], [8.011, 6.479, 7.669], [9.71, 2.125, 9.598], [7.574, 0.82, 8.824], [2.178, 4.209, 9.048], [4.516, 2.015, 8.449], [2.578, 2.85, 14.815], [9.978, 0.842, 7.394], [9.97, 1.032, 5.778], [5.452, 10.163, 7.494], [8.366, 7.775, 5.355], [2.515, 2.909, 9.954], [2.732, 6.909, 7.051], [4.105, 7.743, 14.064], [0.962, 0.732, 5.17], [5.173, 7.487, 11.583], [3.604, 0.653, 15.563], [3.993, 7.137, 12.616], [9.45, 2.54, 5.418], [2.49, 1.681, 6.908], [3.392, 5.576, 12.506], [7.912, 9.303, 5.696], [6.564, 7.765, 10.782], [6.532, 9.023, 9.696], [9.066, 6.73, 6.41], [5.675, 2.062, 12.313], [4.341, 6.862, 6.706], [4.889, 5.607, 5.801], [4.861, 0.367, 16.635], [9.337, 5.275, 5.728], [9.739, 3.664, 8.969], [7.563, 8.297, 11.921], [0.046, 7.358, 6.74], [2.441, 5.546, 9.936], [9.313, 4.65, 10.165], [7.828, 9.237, 7.329], [9.626, 9.407, 22.343], [0.608, 3.458, 17.647], [9.022, 6.356, 15.751], [0.239, 0.657, 22.064], [6.957, 7.656, 23.434], [5.806, 2.407, 23.874], [4.367, 2.405, 22.354], [2.998, 9.398, 23.816], [3.823, 7.66, 18.062], [0.554, 5.907, 23.879], [8.228, 3.69, 15.502], [5.807, 5.91, 23.874], [6.389, 3.346, 13.014], [1.546, 5.716, 19.586], [6.958, 4.157, 23.439], [2.997, 5.902, 23.827], [4.169, 2.128, 20.155], [0.239, 4.155, 22.067], [9.623, 2.407, 22.346], [3.055, 0.36, 19.812], [2.961, 0.655, 21.868], [5.486, 4.155, 22.058], [2.998, 2.397, 23.832], [1.711, 9.192, 19.735], [9.625, 5.907, 22.342], [6.914, 2.29, 19.645], [0.554, 2.404, 23.883], [9.418, 5.682, 20.246], [9.542, 2.789, 20.212], [6.933, 7.18, 17.629], [0.214, 1.46, 15.87], [5.134, 2.633, 18.418], [0.145, 10.264, 14.797], [3.986, 0.634, 18.008], [0.248, 9.912, 18.48], [5.488, 7.653, 22.048], [4.369, 5.903, 22.353], [2.964, 7.643, 21.868], [8.245, 2.411, 23.811], [5.535, 7.638, 19.214], [6.708, 0.878, 12.057], [6.427, 5.667, 15.019], [1.706, 7.652, 23.453], [1.704, 4.152, 23.459], [8.214, 4.157, 21.854], [4.31, 6.32, 20.221], [0.067, 7.535, 16.206], [8.214, 0.661, 21.854], [6.955, 0.658, 23.437], [6.885, 6.171, 19.954], [7.64, 4.3, 19.846], [8.245, 9.408, 23.804], [0.206, 4.288, 19.403], [9.053, 0.706, 18.195], [7.88, 0.463, 19.779], [2.962, 4.145, 21.875], [0.555, 9.405, 23.881], [4.371, 9.403, 22.345], [6.92, 9.226, 19.494], [1.706, 0.653, 23.455], [9.209, 10.446, 13.49], [0.242, 7.658, 22.059], [7.509, 5.46, 16.823], [5.806, 9.407, 23.867], [8.246, 5.911, 23.806], [8.827, 4.481, 18.169], [8.216, 7.655, 21.852], [3.601, 3.367, 17.467], [4.297, 9.241, 20.219], [5.484, 0.657, 22.052], [7.606, 4.581, 13.887], [2.616, 7.321, 19.731], [8.348, 10.222, 11.718], [9.396, 9.226, 15.938], [3.638, 5.021, 15.573], [2.396, 9.838, 11.859], [8.56, 7.605, 19.585], [1.446, 9.647, 16.874], [1.883, 6.704, 16.328], [7.19, 8.475, 14.895], [2.049, 1.999, 16.978], [2.002, 0.525, 13.547], [1.125, 8.516, 14.587], [9.298, 2.515, 16.974], [9.455, 9.572, 20.211], [1.419, 1.099, 18.891], [3.035, 8.466, 16.015], [6.254, 4.311, 18.078], [10.181, 7.894, 18.177], [5.984, 1.498, 16.847], [5.214, 9.364, 16.295]]}, "structure_after_r2SCAN": {"cell_angstrom": [10.5, 10.5, 29.0], "elements": "O O O O O Si Si O Si Si Si O Si Si O O O Si O Si Si O O Si Si Si O O O O O Si O O O O O O O O Si O O O Si O O O O O O O O Si O O O Si Si O Si Si Si O Si O Si O O O O O Hf O O O Hf O Hf O O O O O O O Hf O O O Hf Hf O O O O Hf O O O O O O Hf Hf O Hf O Hf O O Hf O O Hf Hf O O Hf O Hf O Hf O Hf O Hf O O Hf O Hf O O Hf O O O O O O O Hf Hf Yb O Ba Yb Yb O O Ba Yb O O Yb O O Yb O O O O", "tags": "1010110000001111001011010011000100110011101000010101110010110100101101102112222212121122122122212121111111122221112221122112111222121212212112111111111111111111111", "positions_angstrom": [[9.691, 7.246, 10.272], [6.463, 9.793, 5.117], [8.776, 5.712, 12.469], [7.145, 3.904, 5.498], [5.041, 2.574, 10.9], [9.202, 0.822, 8.772], [5.062, 9.721, 5.955], [4.737, 3.018, 6.041], [2.286, 0.317, 6.034], [1.471, 7.931, 7.303], [6.609, 5.971, 8.39], [3.157, 4.156, 7.771], [2.29, 6.122, 11.389], [9.723, 5.892, 11.195], [1.159, 8.251, 8.883], [4.759, 1.638, 13.312], [5.326, 6.929, 8.015], [5.747, 4.28, 6.232], [2.796, 7.721, 11.626], [3.699, 2.698, 7.23], [0.015, 8.608, 9.966], [3.414, 0.475, 10.47], [3.79, 0.089, 5.398], [3.363, 1.878, 14.076], [8.681, 3.822, 6.066], [6.807, 9.943, 8.384], [9.498, 9.882, 9.506], [0.494, 9.315, 11.305], [4.597, 8.189, 5.845], [6.177, 4.528, 7.783], [0.676, 4.201, 8.409], [3.881, 1.914, 9.974], [8.748, 3.639, 7.685], [8.982, 10.395, 5.178], [0.765, 5.829, 11.777], [6.895, 6.363, 9.955], [1.889, 9.407, 6.746], [8.011, 6.479, 7.669], [9.7, 2.131, 9.598], [7.574, 0.834, 8.781], [2.188, 4.22, 9.053], [4.516, 2.015, 8.449], [3.02, 3.257, 14.779], [9.978, 0.842, 7.394], [9.97, 1.032, 5.778], [5.452, 10.163, 7.494], [8.366, 7.775, 5.355], [2.547, 2.934, 9.966], [2.732, 6.909, 7.051], [4.324, 7.717, 14.023], [0.962, 0.732, 5.17], [5.369, 7.53, 11.614], [3.61, 0.907, 15.455], [4.132, 7.17, 12.552], [9.45, 2.54, 5.418], [2.49, 1.681, 6.908], [3.494, 5.63, 12.418], [7.912, 9.303, 5.696], [6.717, 7.812, 10.765], [6.532, 9.006, 9.65], [9.066, 6.73, 6.41], [5.882, 2.064, 12.199], [4.341, 6.862, 6.706], [4.889, 5.607, 5.801], [5.04, 0.667, 16.342], [9.337, 5.275, 5.728], [9.742, 3.671, 8.979], [7.776, 8.401, 11.82], [0.046, 7.358, 6.74], [2.48, 5.594, 9.875], [9.366, 4.658, 10.185], [7.828, 9.237, 7.329], [9.969, 9.626, 22.143], [0.878, 3.76, 17.51], [9.168, 6.593, 15.733], [0.582, 0.876, 21.864], [7.301, 7.876, 23.234], [6.149, 2.626, 23.673], [4.71, 2.624, 22.154], [3.341, 9.618, 23.616], [3.988, 7.891, 17.843], [0.897, 6.126, 23.679], [8.492, 3.856, 15.441], [6.15, 6.129, 23.673], [6.702, 3.336, 12.784], [1.818, 6.026, 19.371], [7.301, 4.377, 23.239], [3.34, 6.121, 23.627], [4.512, 2.3, 19.984], [0.583, 4.374, 21.867], [9.966, 2.626, 22.146], [3.408, 0.571, 19.611], [3.304, 0.874, 21.668], [5.83, 4.374, 21.857], [3.341, 2.617, 23.632], [2.012, 9.418, 19.542], [9.968, 6.126, 22.142], [7.272, 2.446, 19.403], [0.898, 2.624, 23.683], [9.718, 5.917, 20.079], [9.898, 3.004, 20.006], [6.801, 7.29, 17.182], [0.493, 1.757, 15.758], [5.45, 2.801, 18.239], [0.479, 10.718, 14.535], [4.388, 0.804, 17.85], [0.551, 10.155, 18.352], [5.831, 7.872, 21.848], [4.712, 6.122, 22.153], [3.307, 7.862, 21.668], [8.588, 2.63, 23.611], [5.804, 7.838, 18.882], [6.874, 0.841, 11.915], [6.63, 5.664, 14.839], [2.049, 7.872, 23.252], [2.048, 4.371, 23.259], [8.557, 4.376, 21.654], [4.647, 6.562, 19.998], [0.161, 7.866, 16.024], [8.557, 0.88, 21.654], [7.298, 0.877, 23.237], [7.228, 6.421, 19.602], [7.929, 4.516, 19.658], [8.588, 9.627, 23.604], [0.503, 4.566, 19.263], [9.339, 0.851, 18.009], [8.172, 0.62, 19.601], [3.305, 4.364, 21.675], [0.898, 9.624, 23.68], [4.714, 9.622, 22.145], [7.233, 9.395, 19.219], [2.05, 0.872, 23.255], [9.807, 11.236, 13.09], [0.585, 7.877, 21.858], [7.716, 5.585, 16.644], [6.15, 9.626, 23.666], [8.589, 6.13, 23.606], [9.101, 4.712, 18.024], [8.559, 7.874, 21.651], [3.888, 3.649, 17.509], [4.596, 9.456, 20.016], [5.828, 0.876, 21.852], [7.801, 4.557, 13.76], [2.94, 7.575, 19.579], [8.657, 10.363, 11.714], [9.645, 9.288, 15.057], [3.938, 5.451, 15.754], [2.358, 9.969, 11.975], [8.862, 7.836, 19.494], [1.37, 9.737, 16.562], [1.95, 7.095, 15.802], [7.189, 8.407, 14.675], [2.325, 2.431, 16.798], [2.15, 1.217, 13.246], [1.911, 9.331, 14.008], [9.571, 2.747, 16.918], [9.764, 9.8, 20.042], [1.79, 1.284, 18.597], [3.211, 8.819, 15.684], [6.55, 4.469, 17.97], [10.252, 8.226, 17.931], [6.098, 1.868, 16.459], [5.382, 9.682, 15.92]]}, "run_times": ["melt and quench of 2 cells with the learned potential PET-MAD, 64 runs (163 atoms): 3,443 to 9,035 s each on 4 vCPUs (AMD EPYC, Intel Xeon).", "r²SCAN relaxation in VASP, 128 runs (163 atoms): 1,469 to 5,126 s each on 16 vCPUs (AMD EPYC, Intel Xeon).", "HSE06 single point in VASP, 4 runs (163 atoms): 1,320 to 2,649 s each on 16 vCPUs (AMD EPYC, Intel Xeon)."]}